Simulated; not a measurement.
{"series": "recombinative desorption, as the crystal changes (reaction: H* + H* → H₂(g); face: (001)-2×1; cover of the other sites: H; site: the two atoms of one dimer; strain: strained by −3.0% in its plane)", "what_changes": "the crystal", "about": "These values are gathered from the members' own records, and the series may have further members that aren't given here. A pair of members is compared in the methods that have both. The methods disagree on it if two put it in opposite orders, each by more than any stated margin, and it's otherwise too close to tell if one is within that margin. Signs are counted likewise. A percentage is null where the mean size is within the margin. Agreement between methods doesn't show that they're right.", "quantities": [{"quantity": "the barrier from the lowest earlier minimum on the surface to the saddle, in eV", "methods_and_checks": ["Plane-wave PAW DFT on slabs in the DFT code, with no zero-point terms. A learned potential proposed the structures, r²SCAN+rVV10 converged them, and any other method is a single point on those. This sort of step missed our check against measurements. Against 6 measured barriers to the desorption of H₂ from Si, Ge and diamond, and of HCl and HBr from Ge, with zero-point terms added and the lowest of our mechanisms for each, r²SCAN+rVV10 was off by 0.33 eV on average (15% of their mean size), and too high in 4. On the same structures the error was 0.34 eV (15%) in HSE06-D3(BJ), 0.43 eV (19%) in rev-vdW-DF2, 0.49 eV (21%) in RPBE. Of 8 differences over 0.3 eV between those cases, r²SCAN+rVV10 had the right sign in 8, and was off by 0.63 eV (39%) on average. Most of the references rest on desorption peaks with an assumed prefactor, and are uncertain by about 15%. The largest misses, on diamond, are each for one mechanism. RPBE has no dispersion term, so can put a state that dispersion binds, as it does a large adsorbed molecule, far too high. The methods' agreement is therefore also counted without it. A value “on a cluster” is a hybrid's on the slab, corrected to the named method on a cluster that is cut from it, and so isn't independent of that hybrid's."], "members": [{"member": "Ge, at the two atoms of one dimer (Ge–H and Ge–H)", "r²SCAN+rVV10": 2.21, "HSE06-D3(BJ)": 2.24, "rev-vdW-DF2": 1.93, "RPBE": 1.99, "ωB97M-V on a cluster": 2.51}, {"member": "Si, at the two atoms of one dimer (Si–H and Si–H)", "r²SCAN+rVV10": 2.68, "CCSD(T) on a cluster": 2.94, "HSE06-D3(BJ)": 2.65, "rev-vdW-DF2": 2.52, "RPBE": 2.53, "ωB97M-V": 2.92}], "agreement": {"margin": 0.03, "all methods but RPBE and ωB97M-V on a cluster and CCSD(T) on a cluster": {"on_each_member's_sign": {"agree": 2, "disagree": 0}, "on_each_pair's_order": {"agree": 1, "disagree": 0}}, "all methods": {"on_each_member's_sign": {"agree": 2, "disagree": 0}, "on_each_pair's_order": {"agree": 1, "disagree": 0}}, "HSE06-D3(BJ) against r²SCAN+rVV10": {"on_each_member's_sign": {"agree": 2, "disagree": 0}, "on_each_pair's_order": {"agree": 1, "disagree": 0}, "mean_difference": 0.0, "mean_absolute_difference_as_percent_of_the_mean_size": 1.2, "mean_absolute_difference_in_changes_between_members_as_percent_of_their_mean_size": 12.8}, "rev-vdW-DF2 against r²SCAN+rVV10": {"on_each_member's_sign": {"agree": 2, "disagree": 0}, "on_each_pair's_order": {"agree": 1, "disagree": 0}, "mean_difference": -0.22, "mean_absolute_difference_as_percent_of_the_mean_size": 9.0, "mean_absolute_difference_in_changes_between_members_as_percent_of_their_mean_size": 25.5}, "RPBE against r²SCAN+rVV10": {"on_each_member's_sign": {"agree": 2, "disagree": 0}, "on_each_pair's_order": {"agree": 1, "disagree": 0}, "mean_difference": -0.185, "mean_absolute_difference_as_percent_of_the_mean_size": 7.6, "mean_absolute_difference_in_changes_between_members_as_percent_of_their_mean_size": 14.9}}}, {"quantity": "the largest rise on the whole way from the reactants to the products, any desorption included, in eV", "methods_and_checks": ["Plane-wave PAW DFT on slabs in the DFT code, with no zero-point terms. A learned potential proposed the structures, r²SCAN+rVV10 converged them, and any other method is a single point on those. This sort of step missed our check against measurements. Against 6 measured barriers to the desorption of H₂ from Si, Ge and diamond, and of HCl and HBr from Ge, with zero-point terms added and the lowest of our mechanisms for each, r²SCAN+rVV10 was off by 0.33 eV on average (15% of their mean size), and too high in 4. On the same structures the error was 0.34 eV (15%) in HSE06-D3(BJ), 0.43 eV (19%) in rev-vdW-DF2, 0.49 eV (21%) in RPBE. Of 8 differences over 0.3 eV between those cases, r²SCAN+rVV10 had the right sign in 8, and was off by 0.63 eV (39%) on average. Most of the references rest on desorption peaks with an assumed prefactor, and are uncertain by about 15%. The largest misses, on diamond, are each for one mechanism. RPBE has no dispersion term, so can put a state that dispersion binds, as it does a large adsorbed molecule, far too high. The methods' agreement is therefore also counted without it. A value “on a cluster” is a hybrid's on the slab, corrected to the named method on a cluster that is cut from it, and so isn't independent of that hybrid's."], "members": [{"member": "Ge, at the two atoms of one dimer (Ge–H and Ge–H)", "r²SCAN+rVV10": 2.21, "HSE06-D3(BJ)": 2.24, "rev-vdW-DF2": 1.93, "RPBE": 1.99, "ωB97M-V on a cluster": 2.51}, {"member": "Si, at the two atoms of one dimer (Si–H and Si–H)", "r²SCAN+rVV10": 2.68, "CCSD(T) on a cluster": 2.94, "HSE06-D3(BJ)": 2.65, "rev-vdW-DF2": 2.52, "RPBE": 2.53, "ωB97M-V": 2.92}], "agreement": {"margin": 0.03, "all methods but RPBE and ωB97M-V on a cluster and CCSD(T) on a cluster": {"on_each_member's_sign": {"agree": 2, "disagree": 0}, "on_each_pair's_order": {"agree": 1, "disagree": 0}}, "all methods": {"on_each_member's_sign": {"agree": 2, "disagree": 0}, "on_each_pair's_order": {"agree": 1, "disagree": 0}}, "HSE06-D3(BJ) against r²SCAN+rVV10": {"on_each_member's_sign": {"agree": 2, "disagree": 0}, "on_each_pair's_order": {"agree": 1, "disagree": 0}, "mean_difference": 0.0, "mean_absolute_difference_as_percent_of_the_mean_size": 1.2, "mean_absolute_difference_in_changes_between_members_as_percent_of_their_mean_size": 12.8}, "rev-vdW-DF2 against r²SCAN+rVV10": {"on_each_member's_sign": {"agree": 2, "disagree": 0}, "on_each_pair's_order": {"agree": 1, "disagree": 0}, "mean_difference": -0.22, "mean_absolute_difference_as_percent_of_the_mean_size": 9.0, "mean_absolute_difference_in_changes_between_members_as_percent_of_their_mean_size": 25.5}, "RPBE against r²SCAN+rVV10": {"on_each_member's_sign": {"agree": 2, "disagree": 0}, "on_each_pair's_order": {"agree": 1, "disagree": 0}, "mean_difference": -0.185, "mean_absolute_difference_as_percent_of_the_mean_size": 7.6, "mean_absolute_difference_in_changes_between_members_as_percent_of_their_mean_size": 14.9}}}, {"quantity": "the reaction energy, in eV", "methods_and_checks": ["Plane-wave PAW DFT on slabs in the DFT code, with no zero-point terms. A learned potential proposed the structures, r²SCAN+rVV10 converged them, and any other method is a single point on those. This sort of step missed our check against measurements. Against 6 measured barriers to the desorption of H₂ from Si, Ge and diamond, and of HCl and HBr from Ge, with zero-point terms added and the lowest of our mechanisms for each, r²SCAN+rVV10 was off by 0.33 eV on average (15% of their mean size), and too high in 4. On the same structures the error was 0.34 eV (15%) in HSE06-D3(BJ), 0.43 eV (19%) in rev-vdW-DF2, 0.49 eV (21%) in RPBE. Of 8 differences over 0.3 eV between those cases, r²SCAN+rVV10 had the right sign in 8, and was off by 0.63 eV (39%) on average. Most of the references rest on desorption peaks with an assumed prefactor, and are uncertain by about 15%. The largest misses, on diamond, are each for one mechanism. RPBE has no dispersion term, so can put a state that dispersion binds, as it does a large adsorbed molecule, far too high. The methods' agreement is therefore also counted without it. A value “on a cluster” is a hybrid's on the slab, corrected to the named method on a cluster that is cut from it, and so isn't independent of that hybrid's."], "members": [{"member": "Ge, at the two atoms of one dimer (Ge–H and Ge–H)", "r²SCAN+rVV10": 1.39, "HSE06-D3(BJ)": 1.39, "rev-vdW-DF2": 0.94, "RPBE": 0.82, "ωB97M-V on a cluster": 1.48}, {"member": "Si, at the two atoms of one dimer (Si–H and Si–H)", "r²SCAN+rVV10": 2.2, "CCSD(T) on a cluster": 2.27, "HSE06-D3(BJ)": 2.19, "rev-vdW-DF2": 1.94, "RPBE": 1.79, "ωB97M-V": 2.34}], "agreement": {"margin": 0.03, "all methods but RPBE and ωB97M-V on a cluster and CCSD(T) on a cluster": {"on_each_member's_sign": {"agree": 2, "disagree": 0}, "on_each_pair's_order": {"agree": 1, "disagree": 0}}, "all methods": {"on_each_member's_sign": {"agree": 2, "disagree": 0}, "on_each_pair's_order": {"agree": 1, "disagree": 0}}, "HSE06-D3(BJ) against r²SCAN+rVV10": {"on_each_member's_sign": {"agree": 2, "disagree": 0}, "on_each_pair's_order": {"agree": 1, "disagree": 0}, "mean_difference": -0.005, "mean_absolute_difference_as_percent_of_the_mean_size": 0.3, "mean_absolute_difference_in_changes_between_members_as_percent_of_their_mean_size": 1.2}, "rev-vdW-DF2 against r²SCAN+rVV10": {"on_each_member's_sign": {"agree": 2, "disagree": 0}, "on_each_pair's_order": {"agree": 1, "disagree": 0}, "mean_difference": -0.355, "mean_absolute_difference_as_percent_of_the_mean_size": 19.8, "mean_absolute_difference_in_changes_between_members_as_percent_of_their_mean_size": 23.5}, "RPBE against r²SCAN+rVV10": {"on_each_member's_sign": {"agree": 2, "disagree": 0}, "on_each_pair's_order": {"agree": 1, "disagree": 0}, "mean_difference": -0.49, "mean_absolute_difference_as_percent_of_the_mean_size": 27.3, "mean_absolute_difference_in_changes_between_members_as_percent_of_their_mean_size": 19.8}}}]}